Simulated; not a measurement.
{"molecule": "EtC≡CEt", "what": "The cross section and rate for the ionisation of 3-hexyne by electrons, with its polarisability, in the gas", "formula": "C6H10", "smiles": "CCC#CCC", "about": "Each species is calculated as one molecule in vacuum, in its lowest form found. Molecules are chosen to fill series, and some have never been made.", "series": ["The ions of unsaturated hydrocarbons, in the gas"], "method": {"structure": "The lowest form found of the neutral, a singlet, from starts that the learned potential OrbMol-v2 proposed. It was relaxed in ωB97X-D3(BJ), in PySCF.", "cross_section": "The binary-encounter-Bethe (BEB) model of Kim and Rudd (Phys. Rev. A 50, 3954), a formula with no fitted constant, on the binding and kinetic energies of Hartree–Fock orbitals from PySCF 2.15.1. Those are in def2-TZVP. The level with the largest share (100%) of the orbital that ωB97X-D3(BJ)'s ion lacks is moved to ωB97M-V's vertical ionisation energy, as is any that lies above that, and the others keep Hartree–Fock's energies, which are often too deep. The rates depend strongly on those levels, so they're rougher than the peak. It's the total over all the ions that a collision gives, but leaves out excitation followed by autoionisation. Orbitals of like energies are listed together.", "on_G₀W₀'s_levels": "The same sum, on ωB97X-D3(BJ)'s orbitals in that basis, with their binding energies from PySCF's G₀W₀ (density-fitted, by analytic continuation), and with no level moved. Each estimates a band of the photoelectron spectrum, without spin–orbit coupling, though beyond about 20 eV a real band often breaks up into satellites. Levels that DFT puts deeper than 40 eV only keep DFT's energies, and are marked so. A level's make-up is Löwdin's, in the free atoms' orbitals.", "dipole_and_polarisability": "ωB97M-V without its VV10 term, in PySCF, with all electrons in x2c-TZVPPall and diffuse functions. The polarisability is the electronic part alone, from the dipole in small static fields."}, "checks_against_measurements": ["On 13 measured peak cross sections of main-group molecules (etchants, CO2 and halides of Si, Ga, Ge and Sn), BEB on Hartree–Fock's levels is off by a mean of 1.54 Å² (20.6%), and it misses the limits that were set beforehand (20% in values, 50% in their differences, and 85% of those with the right sign). Its mean signed error is -9.8%, and its largest is 3.71 Å². Its differences between related molecules are 38% off, and 10 of the 11 that are clearly not zero have the right sign. On those 13, BEB on G₀W₀'s levels is off by 22.7%, and misses the limits too. On 7 more (alcohols, oxides of nitrogen and C2H2), which are too few to judge, the two are off by 12.5% and 20.6%, or 16.1% and 19.5% with a rough value for SiMe4.", "The rates, and the cross sections away from the peak, aren't checked.", "On 240 measured photoelectron bands up to 20 eV, of 50 small closed-shell molecules with no metal (matched in order), G₀W₀ is off by a mean of 0.24 eV (1.6%) and at most 1.0 eV, which passes the limit of 3% that was set beforehand. On 58 measured first bands of closed shells, many with heavy atoms, G₀W₀ is off by a mean of 0.15 eV (1.3%) and at most 0.5 eV, which passes the limit of 3% that was set beforehand. Radicals' aren't checked.", "On 16 measured polarisabilities (of hydrides, halides, three metallocenes and OsO4), ωB97M-V is off by a mean of 0.31 Å³ (3.6%), which passes the limit of 6% that was set beforehand, as do its trends. Its mean signed error is -2.2%, and its largest is 0.93 Å³. Its differences between related molecules are 11% off, and 23 of the 23 that are clearly not zero have the right sign."], "vertical_ionisation_energy_eV": {"ωB97M-V": 9.25, "PBE0-D3(BJ)": 9.14, "r²SCAN-D4": 9.0, "B2GP-PLYP-D3(BJ)": 9.41, "CCSD(T)": 9.57}, "Hartree–Fock_orbitals_[binding_eV,kinetic_eV,electrons]": [[9.8, 31.2, 4, "moved to the ionisation energy"], [13.7, 27.9, 4], [14.0, 30.5, 4], [14.8, 32.9, 4], [16.8, 24.2, 4], [17.0, 30.8, 2], [18.0, 32.9, 2], [23.0, 37.5, 2], [23.8, 36.1, 2], [26.4, 43.5, 2], [28.5, 35.8, 2], [29.3, 39.3, 2], [305.5, 435.9, 12]], "BEB_cross_section_Å²": {"10 eV": 0.242, "12 eV": 0.907, "15 eV": 2.08, "20 eV": 5.26, "30 eV": 10.0, "50 eV": 14.1, "70 eV": 14.9, "100 eV": 14.5, "200 eV": 11.4, "500 eV": 6.65, "1000 eV": 4.02}, "its_peak": {"eV": 74, "Å²": 14.9}, "BEB_rate_coefficient_for_Maxwellian_electrons_m³_per_s": {"kT = 2 eV": {"value": 4.4e-16, "with_the_methods'_highest_and_lowest_ionisation_energies": [3.7e-16, 5.1e-16]}, "kT = 3 eV": {"value": 3.2e-15, "with_the_methods'_highest_and_lowest_ionisation_energies": [2.9e-15, 3.5e-15]}, "kT = 5 eV": {"value": 2e-14, "with_the_methods'_highest_and_lowest_ionisation_energies": [1.9e-14, 2.1e-14]}, "kT = 10 eV": {"value": 1e-13, "with_the_methods'_highest_and_lowest_ionisation_energies": [9.8e-14, 1e-13]}}, "on_G₀W₀'s_levels": {"G₀W₀_levels_[binding_eV,kinetic_eV,electrons,make-up]": [[9.6, 32.8, 4, "88% C 2p"], [13.0, 28.5, 4, "55% C 2p, 42% H 1s"], [13.2, 31.4, 4, "60% C 2p, 37% H 1s"], [13.8, 33.7, 4, "81% C 2p"], [15.7, 24.7, 4, "67% C 2p, 28% H 1s"], [15.7, 30.9, 2, "78% C 2p"], [16.5, 33.1, 2, "66% C 2p"], [20.5, 39.0, 2, "37% C 2p, 33% C 2s"], [21.3, 37.1, 2, "42% C 2s, 30% H 1s"], [22.9, 44.7, 2, "54% C 2s, 30% C 2p"], [25.1, 38.0, 4, "68% C 2s"], [279.5, 435.4, 12, "99% C 1s", "DFT's"]], "BEB_cross_section_Å²": {"10 eV": 0.105, "12 eV": 0.694, "15 eV": 2.16, "20 eV": 5.77, "30 eV": 11.1, "50 eV": 15.3, "70 eV": 16.1, "100 eV": 15.6, "200 eV": 12.2, "500 eV": 7.1, "1000 eV": 4.28}, "its_peak": {"eV": 72, "Å²": 16.1}, "BEB_rate_coefficient_for_Maxwellian_electrons_m³_per_s": {"kT = 2 eV": 3.9e-16, "kT = 3 eV": 3.1e-15, "kT = 5 eV": 2.1e-14, "kT = 10 eV": 1.1e-13}, "agreement": "Its first level, at 9.61 eV, is 4% above ωB97M-V's vertical ionisation energy. Its peak is 8% above that on Hartree–Fock's levels, and its rate at kT = 3 eV is 2% below theirs."}, "in_ωB97M-V": {"dipole_moment_D": 0.13, "mean_polarisability_Å³": 11.4}, "atoms_in_ωB97X-D3(BJ)_Å": "C 0.000 0.000 0.000; C -0.874 1.228 -0.283; C -2.269 0.880 -0.597; C -3.412 0.573 -0.851; C -4.793 0.175 -1.165; C -4.935 -1.326 -1.444; H -0.392 -0.570 0.856; H 1.034 0.302 0.230; H 0.023 -0.673 -0.871; H -0.451 1.804 -1.123; H -0.863 1.905 0.588; H -5.448 0.465 -0.326; H -5.141 0.753 -2.038; H -4.309 -1.626 -2.299; H -5.981 -1.583 -1.674; H -4.618 -1.918 -0.571", "run_times": ["ωB97X-D3(BJ) relaxations of a neutral species, with its vibrations, and its single points in four functionals and with spin–orbit coupling, and its ions at that structure, its Hartree–Fock orbitals and its dipole in small fields, in PySCF (16 atoms): 274 s on 8 vCPUs (AMD EPYC).", "ωB97X-D3(BJ) single points of a neutral and its cation, with the neutral's Hartree–Fock orbitals and G0W0 levels, in PySCF (16 atoms): 42 s on 4 vCPUs (AMD EPYC)."]}